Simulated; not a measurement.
{"formula": "Ac2NiCoO6", "space_group": "R-3", "property": "magnetic ground state among collinear orders", "method": {"name": "r²SCAN+U (U = 2.4 eV on Ni and 2.3 eV on Co)", "program": "dft", "known_error": "On oxides and halides with a U in our tests, it told rightly whether a magnet has a net moment or is an antiferromagnet in 158 of 184, missed measured ordered moments by 0.3 μB on average, and gave an order to 10 of 11 that really have none."}, "notes": ["The moments are spins alone, and a site's is that within a sphere whose radius is about 0.4 of its atom's shortest bond.", "The values with spin–orbit coupling rest on a further run, with no atom moved and the spins started along c. All the others leave it out.", "In our tests on oxides, the gap in r²SCAN with a U missed measured ones by 0.5 eV on average, and was about as often too wide as too narrow."], "caution": "Some of these results are doubtful; see the notes after them.", "values": {"magnetic_order": "ferromagnetic", "kind_of_order_is_decided_in_this_method": true, "net_moment_μB_per_formula_unit": 3.0, "magnetisation_T": 0.29, "site_moments_μB": {"Ni": 1.53, "Co": 1.53, "O": -0.04}, "with_spin_orbit": {"sizes_of_spin_moments_μB": {"Ni": 1.52, "Co": 1.52}, "net_spin_moment_μB_per_formula_unit": 3.0}, "without_it_on_the_same_k_points": {"sizes_of_spin_moments_μB": {"Ni": 1.53, "Co": 1.53}, "net_spin_moment_μB_per_formula_unit": 3.0}, "list_of_orders": [{"order": "parallel spins", "energy_meV_per_magnetic_atom": 0}, {"order": "spins opposed in 1/6 of the Co–Ni pairs at 3.91 Å and 1/3 of the Co–Co pairs at 5.53 Å", "energy_meV_per_magnetic_atom": 27}, {"order": "spins opposed in 1/3 of the Co–Ni pairs at 3.91 Å and 2/3 of the Co–Co pairs at 5.53 Å", "energy_meV_per_magnetic_atom": 73}]}, "structure": {"cell": {"a": 5.539, "c": 13.524}, "sites": [["Ni", "3a", 0, 0, 0], ["Co", "3b", 0, 0, 0.5], ["Ac", "6c", 0, 0, 0.25], ["O", "18f", 0.0088, 0.4856, 0.2483]], "relaxed_in": "r²SCAN+U (U = 2.4 eV on Ni and 2.3 eV on Co)", "starting_structure": "a guess, made by putting other elements into another crystal's structure, and relaxing or resizing it with learned potentials"}, "ground_state": {"method": "r²SCAN+U", "program": "dft", "energy_above_hull_meV_per_atom": 0}, "notes_on_the_results": {"notes": ["By their coarse meshes of k-points, the list's energies can be several meV off.", "The pairs that O bridges at over 140° are Co–O–Ni at 3.91 Å (174°).", "This is the lowest state found from 14 collinear starts. The list's distances and energies, per Ni or Co atom, are from rougher runs with fewer k-points, on the structure relaxed from parallel spins. With the two compared states relaxed and with the full k-points, the best other state of short period (spins opposed in 1/3 of the Co–Ni pairs at 3.91 Å and 2/3 of Co–Co at 5.53 Å) lies 59 meV per Ni or Co atom higher. An order that turns over less often, as with two layers up and two down, or unevenly, as with one spin in four, lies closer to parallel spins, at +24 meV per Ni or Co atom with the full k-points, but isn't counted as the best other state. The list leaves out further states, from +77 up.", "The electrons with a U may settle in several states, and this is the lowest that a search found in this cell."]}}